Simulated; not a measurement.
{"formula": "Ba3Al2SnGe", "space_group": "Imm2", "property": "Bader charges", "method": {"name": "r²SCAN, with Bader's analysis of the density", "program": "our DFT code", "known_error": "In our tests on over 100 crystals, our DFT code's and VASP's mean charges of an element differed by 0.01 e in the median, and by about 0.3 e at most, in perchlorates, where our DFT code's match a calculation with all the electrons."}, "notes": ["Sites are numbered by element in the order of the structure's list, and are given only where an element's atoms differ by 0.05 e or more.", "A Bader charge is not an oxidation state: in a salt it's usually smaller, and in an alloy it also counts how the atoms share the space.", "Our own script averages the atoms' charges, and gives any maximum of the density on a bond between two like atoms of a non-metal or metalloid to those atoms.", "Electrons between the atoms, as in an electride, count as an atom's unless the density has a maximum there.", "The values leave out spin–orbit coupling."], "structure": {"cell": {"a": 4.483, "b": 5.226, "c": 20.392}, "sites": [["Ba", "2a", 0, 0, 0], ["Ba", "2a", 0, 0, 0.3664], ["Ba", "2b", 0, 0.5, 0.6778], ["Al", "2b", 0, 0.5, 0.1142], ["Al", "2b", 0, 0.5, 0.24], ["Sn", "2a", 0, 0, 0.8161], ["Ge", "2a", 0, 0, 0.5459]], "relaxed_in": "r²SCAN", "starting_structure": "a calculated one from the Open Quantum Materials Database"}, "values": {"mean_charges_e": {"Ba": 1.18, "Al": 0.22, "Sn": -1.95, "Ge": -2.03}, "charges_of_unlike_sites_e": {"Al1": 0.29, "Al2": 0.15}, "mean_basin_volumes_Å3": {"Ba": 32.0, "Al": 23.8, "Sn": 50.1, "Ge": 45.1}}, "ground_state": {"method": "r²SCAN", "program": "our DFT code", "energy_above_hull_meV_per_atom": 10, "magnetic_order": "none"}, "run_times": {"this_property": ["Our DFT code, r²SCAN single point with Bader charges (7 atoms, 392 k-points): 36 s on 4 vCPUs (AMD EPYC)."]}}